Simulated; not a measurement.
{"formula": "LiTl2ScCl6", "space_group": "Fm-3m", "property": "orbital make-up of the electronic states", "method": {"name": "r²SCAN+rVV10, with Löwdin's projections of the states", "program": "our DFT code", "known_error": "In our tests on 61 crystals, our DFT code and VASP agreed within 0.05 eV on a centre and 1 point on a share nine times in ten, but another choice of orbitals often changes a share by 10 to 60% of itself, and typically moves a centre by 0.1 eV, or by 0.3 for an early metal's d and 0.7 for a metal's p."}, "notes": ["Our DFT code projects the states on free atoms' orbitals, made orthogonal by Löwdin's method, and our own script averages over energy, so counts and shares are approximate.", "A shell's centre is the mean energy of the middle 80% of its filled states, over all its element's atoms, and its marks are the means around their 10% and 90% points. Its count includes its share of the bonds, so a formally empty shell has one too.", "Energies are from the valence-band top, and states are counted down to −17 eV. A shell may have gaps between its marks, so its centre is a mean and needn't be a level. Weight in a distant band can pull a mark far out, and the centre too.", "The shares of the highest filled and the lowest empty state are means over any states that are degenerate with them. Those within 0.3 eV can differ, since a flatter band nearby can outweigh that state.", "The rest of the states lies in shells that aren't named, such as most elements' outer s, or in no orbital, as between the atoms. Most metals' empty p shells aren't projected on, so their neighbours' counts and shares take in part of that weight.", "The d shell of Sc is wide enough to take in part of the neighbours' states, so its weight in the filled states can be too high.", "These states are calculated without spin–orbit coupling, which would split Tl 6p.", "The remaining notes are on the crystal's structure and ground state.", "The gap of a halide in r²SCAN+rVV10 is typically 25 to 35% too narrow, by our tests."], "values": {"filled_shells": {"Tl 6s": {"electrons_per_atom": 2.0, "centre_eV": -2.55, "lower_mark_eV": -3.8, "upper_mark_eV": -0.3}, "Tl 6p": {"electrons_per_atom": 0.6, "centre_eV": null, "lower_mark_eV": null, "upper_mark_eV": -0.8}, "Sc 3d": {"electrons_per_atom": 1.5, "centre_eV": null, "lower_mark_eV": null, "upper_mark_eV": -1.0}, "Cl 3p": {"electrons_per_atom": 5.5, "centre_eV": -1.41, "lower_mark_eV": -3.0, "upper_mark_eV": -0.3}}, "shares_within_0.3_eV_of_the_valence_band_top_percent": {"Cl 3p": 89, "Tl 6s": 10}, "shares_within_0.3_eV_of_the_conduction_band_bottom_percent": {"Sc 3d": 84, "Cl 3p": 8, "Tl 6p": 5, "the rest": 3}, "shares_of_the_highest_filled_state_percent": {"Cl 3p": 100}, "shares_of_the_lowest_empty_state_percent": {"Sc 3d": 87, "Tl 6p": 5, "Cl 3p": 4, "the rest": 3}}, "structure": {"cell": {"a": 9.924}, "sites": [["Li", "4a", 0, 0, 0], ["Tl", "8c", 0.25, 0.25, 0.25], ["Sc", "4b", 0.5, 0.5, 0.5], ["Cl", "24e", 0.2514, 0, 0]], "relaxed_in": "r²SCAN+rVV10", "starting_structure": "a calculated one from the Materials Project"}, "ground_state": {"method": "r²SCAN+rVV10", "program": "our DFT code", "energy_above_hull_meV_per_atom": 0, "magnetic_order": "none"}, "notes_on_the_results": {"notes": ["Part of Tl 6p lies far down, among the s bands, which pull its lower mark down to −13.8 eV, and can pull its centre too, which comes out at −4.25 eV, so neither is given as a value.", "Part of Sc 3d lies far down, among the s bands, which pull its lower mark down to −11.1 eV, and can pull its centre too, which comes out at −2.74 eV, so neither is given as a value."]}, "run_times": {"this_property": ["Our DFT code, r²SCAN+rVV10 single point with density of states (10 atoms, 5×5×5 k-mesh, 10×10×10 k-mesh for the density of states): 9 s on 16 vCPUs (Intel Xeon)."]}}